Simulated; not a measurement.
{"formula": "DyPd2Sn", "space_group": "Fm-3m", "property": "surface energy and work function", "of": {"face": "(1 1 1)", "termination": "half a plane of Sn, with Pd at 0.97 Å beneath it as cut"}, "method": {"name": "r²SCAN on a slab", "program": "our DFT code", "known_error": "In our r²SCAN tests, work functions were 0.2 eV too low on average and up to 0.7 (37 faces of 16 crystals), and five elements' mean surface energies within 21% of measurement; compounds' are untested."}, "notes": ["The surface stress is rough: in our test on one face of a metal, it went from 0.8 to 1.9 N/m with the mesh and the thickness.", "The cut leaves half of one plane on each side, and a face that ends in a whole plane can have very different values.", "The cut breaks 20.4 Pd–Sn (2.92 Å), 15.3 Dy–Sn (3.37 Å), 15.3 Pd–Pd (3.37 Å) and 10.2 Dy–Pd (2.92 Å) bonds per nm², for the two new faces together.", "The slab is bare and stoichiometric. A learned potential (PET-OMat) chose its cut and starting positions, from which r²SCAN relaxed it. A reconstruction may have been missed, and no other thickness was tried.", "The values leave out spin–orbit coupling.", "The remaining notes are on the crystal's structure and ground state.", "A real form can lie above another if it is made at high pressure or temperature. DFT can also misrank two forms, as r²SCAN puts rutile above anatase, and hcp Co above bcc.", "Dy is calculated as trivalent, with its 4f electrons held in the core, so their moment and levels are left out. Its PAW file is pslibrary's, regenerated with an added f projector that was set by agreement with VASP.", "The ground state's values with spin–orbit coupling are our DFT code's without it, plus the changes that VASP finds in r²SCAN, since our DFT code can't add it with our PAW files that hold 4f electrons in the core."], "caution": "The crystal's structure or ground state is in some doubt; see the notes after the results.", "structure": {"cell": {"a": 6.735}, "sites": [["Dy", "4a", 0, 0, 0], ["Pd", "8c", 0.25, 0.25, 0.25], ["Sn", "4b", 0.5, 0.5, 0.5]], "relaxed_in": "r²SCAN", "starting_structure": "a measured one from the Crystallography Open Database", "slab": {"atoms": 32, "thickness_A": 15.6, "surface_cell": {"a": 4.76, "b": 8.25, "gamma": 90.0}}}, "values": {"surface_energy_J_per_m2": 1.27, "work_function_eV": 4.5, "tensile_surface_stress_averaged_over_directions_N_per_m": 1.1, "outer_atoms_move_out_from_slab_middle_A": {"Sn": -0.18}}, "ground_state": {"method": "r²SCAN", "program": "our DFT code", "energy_above_hull_meV_per_atom": 15, "magnetic_order_without_4f_moments": "none"}, "notes_on_the_results": {"notes": ["Another cut of this face gives 1.33 J/m², as the mean of its two sides.", "Another cut of this face gives 1.33 J/m².", "The remaining notes are on the crystal's structure and ground state.", "The crystal lies 15 meV per atom above another structure of this formula, one from OQMD in space group P6_3/mmc."]}, "run_times": {"this_property": ["The learned potential PET-OMat, first guess at the structure, which DFT may not use (4 atoms): 8 s on 4 vCPUs (Intel Xeon).", "The learned potential PET-OMat, screening and relaxations of candidate slabs, 3 runs (at most 112 atoms): from 29 s (1 face) to 2.3 min (8 faces) on 16 vCPUs, summing to 3.9 min.", "Our DFT code, r²SCAN relaxation in a fixed cell, 6 runs (cell with vacuum): from 18 s (16 atoms, 64 k-points, 5 steps) to 89 s (40 atoms, 32 k-points, 6 steps) on 16 vCPUs (AMD EPYC), summing to 5.2 min.", "Our DFT code, r²SCAN single point, 8 runs: from 20 s (16 atoms, 144 k-points, cell with vacuum) to 2.5 min (40 atoms, 72 k-points, cell with vacuum) on 16 vCPUs (AMD EPYC), summing to 7.0 min.", "Our DFT code, r²SCAN single point, 3 runs (4 atoms): from 35 s (2,448 k-points) to 73 s (3,024 k-points) on 4 vCPUs (AMD EPYC), summing to 2.5 min.", "Together these used 4.5 vCPU-hours.", "These runs were for 6 cuts of its faces together."]}}